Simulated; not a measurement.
{"fragment": "CH2C(CH)N", "formula": "C3H3N", "face": "NiSi(010)", "about": "Part of a network of reactions for the thermal atomic layer deposition of NiSi on itself. The slab was cut from the crystal at rev-vdW-DF2's lattice (a = 5.156, b = 3.364, c = 5.600 Å), and is 6.7 Å thick, with its lowest 40% of atoms held and Ni and Si outermost. In rev-vdW-DF2 its surface energy is 16% above that of the lowest face that was tried, (111), at chemical potentials midway between those of the film's equilibria with its two neighbouring solids. In rev-vdW-DF2's tests of this slab with Cl, CO and an adatom, a finer k-mesh than the energies' moved an energy of adsorption by up to 0.01 eV (0.9%), a wider cell (where the site was the same) by 0.05 eV (3.9%), and more held layers by 0.03 eV (2.3%), where the percentages are of those energies' mean size. Large adsorbates in the wide cell also shift the top atoms sideways, by up to 0.5 Å, which those tests don't cover. ", "method": "Plane-wave PAW DFT. rev-vdW-DF2 made the structures and vibrations, from starts that learned potentials proposed, and r²SCAN+rVV10, optB88-vdW and RPBE are single points on those structures. optB88-vdW is close kin to rev-vdW-DF2, so their agreement shows little, and RPBE has no dispersion, so it binds large fragments too weakly. A star marks what is adsorbed. Each fragment is alone in its cell on a clean face, where a film that grows is crowded and rough. Energies are electronic, with no zero-point energy unless they say so. The slab is Ni40Si40, with its lowest 32 atoms held, in a cell of 1.16 nm² by 22.5 Å, with a dipole correction. Its k-mesh is 2×2 shifted for structures and 3×3 shifted for energies, which are extrapolated from a Gaussian smearing of 0.2 eV. Each energy had a search for lower electronic states. rev-vdW-DF2's also tested for a magnet, and the other methods have spin only where it found one. Free molecules and solids were relaxed in rev-vdW-DF2 too, in cells and meshes of their own, and each method has one cutoff for them and the slab. Atoms count as bonded within 1.22 times the sum of their covalent radii plus 0.1 Å, and hollows of different stacking aren't told apart. Wavenumbers are with the slab held still, so by the reduced mass the stretch of a bond to one of its atoms is too low, by up to about half where that atom is much the lighter.", "search": "The learned potential PET-MAD relaxed 112 starts, which were made by docking it at random sites. It then tried 64 changes to the lowest. Another learned potential relaxed 144 more starts. DFT relaxed 5 of the proposed structures.", "known_errors": ["Against 9 binding energies of H, O and small molecules on Ru, Rh and Ir, derived from measurements, the mean absolute error was 0.33 eV (29% of the mean size) in rev-vdW-DF2, 0.49 (43%) in r²SCAN+rVV10, 0.33 (29%) in optB88-vdW and 0.29 (25%) in RPBE. In rev-vdW-DF2, all of them were too strong. RPBE's error is mostly that of NH₃ and two alkanes, which it binds too weakly or not at all. In rev-vdW-DF2, 7 differences between them of over 0.2 eV (0.61 on average) were 25% off, and 100% had the right sign. So rev-vdW-DF2 missed our pass mark (0.2 eV and 25%, with differences under 50% off and 85% right in sign). Trends between faces are barely tested. No measured case had a halogen, a precursor or a large ligand, or was on Mo or a compound.", "A random 75 early fragments were searched again, about three times as hard and from another seed. In rev-vdW-DF2 that found a state over 0.1 eV lower (3% of a mean formation energy) in 6 of them, by at most 0.8 eV. The larger ones among them had had about 50 to 65 starts on PET-MAD, where later ones have 112."], "first_starts_that_became_something_else_on_PET-MAD": {"cyclo[C(CH2)CHN]*": 7, "cyclo[C(CH)CH2N]*": 6, "CH2CHCN*": 1, "cyclo[C(N)CH2CH]*": 1}, "formation_energy_eV": {"reaction": "3 CH4(g) + NH3(g) → CH2C(CH)N* + 6 H2(g)", "rev-vdW-DF2": 3.2, "r²SCAN+rVV10": 3.54, "optB88-vdW": 3.14, "RPBE": 4.61, "range": "1.47 eV, 41% of their mean size (0.40 eV without RPBE)", "signs": "agree"}, "in_rev-vdW-DF2": {"bonded": "C to 1 Ni and 1 Si; C to 1 Ni (×2); N to 2 Si", "bonds_to_the_slab_Å": {"C1–Si(s)": [1.86], "C1–Ni(s)": [2.12], "C3–Ni(s)": [2.1], "C4–Ni(s)": [2.13], "N7–Si(s)": [1.8, 1.87]}, "own_bonds_Å": {"C1–H2": 1.1, "C1–C3": 1.48, "C3–C4": 1.41, "C4–H5": 1.09, "C4–H6": 1.09, "C3–N7": 1.42}, "bader_charge_e": -2.23, "bader_charges_e": {"C1": -0.83, "H2": 0.05, "C3": 0.27, "C4": -0.13, "H5": 0.05, "H6": 0.04, "N7": -1.69}, "work_function_eV": {"clean": 5.01, "with_it": 4.6}, "d_band_centre_of_the_bonded_atoms_when_clean_eV": -1.77, "largest_move_of_a_slab_atom_Å": 0.55, "wavenumbers_cm-1": "212 247 283 320 370 394 572 644 686 707 726 824 899 972 1135 1202 1308 1449 2993 3047 3139", "poses_and_their_eV_above_it_on_the_structures_mesh": [["C to 2 Si; C to 1 Si; C to 1 Ni; N to 2 Si", -0.01], ["C to 1 Ni and 1 Si; C to 1 Ni (×2); N to 2 Si", 0.0], ["C to 2 Ni; C to 1 Si; N to 2 Si", 0.05], ["C to 2 Si; C to 1 Si; C to 1 Ni; N to 2 Si", 0.12], ["C to 1 Ni and 1 Si; C to 1 Ni (×2); N to 2 Si", 0.26]], "structure_Å": "C1 0.00 0.00 1.34; H2 0.50 0.45 2.21; C3 -0.28 -1.44 1.54; C4 0.61 -2.21 2.32; H5 1.40 -1.72 2.87; H6 0.29 -3.19 2.68; N7 -1.35 -2.14 0.93; Si(s) -0.64 1.18 0.05; Ni(s) 1.54 0.29 -0.09; Ni(s) 1.24 -2.16 0.28; Si(s) -0.66 -3.60 -0.01; Si(s) -2.64 -1.36 -0.05"}, "run_times": ["a search for a fragment's poses with the learned potential PET-MAD (87 atoms): 656 s on 16 vCPUs (AMD EPYC).", "relaxations with a learned potential, and not DFT (87 atoms): 27 s on one shared H100.", "rev-vdW-DF2 relaxation of a slab, 6 runs (80 to 87 atoms): 40 to 233 s each on 16 vCPUs (AMD EPYC, Intel Xeon).", "rev-vdW-DF2 single point on a slab, with a search for lower electronic states, 4 runs (80 to 87 atoms): 25 to 516 s each on 16 vCPUs (AMD EPYC, Intel Xeon).", "r²SCAN+rVV10 single point on a slab, with a search for lower electronic states, 2 runs (80 to 87 atoms): 188 to 243 s each on 16 vCPUs (AMD EPYC, Intel Xeon).", "optB88-vdW single point on a slab, with a search for lower electronic states, 2 runs (80 to 87 atoms): 48 to 156 s each on 16 vCPUs (Intel Xeon).", "RPBE single point on a slab, with a search for lower electronic states, 2 runs (80 to 87 atoms): 28 to 44 s each on 16 vCPUs (AMD EPYC).", "rev-vdW-DF2 force constants of an adsorbate by finite differences in the DFT code, 2 runs (87 atoms): 475 to 564 s each on 16 vCPUs (AMD EPYC, Intel Xeon)."]}